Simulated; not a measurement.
{"formula": "CsNiH3", "space_group": "P6_3/mmc", "property": "refractive index and optical absorption", "method": {"name": "r²SCAN by independent particles, moved to HSE06's gap, without excitons, local fields, phonons or spin–orbit coupling", "program": "dft", "known_error": "We have no test on magnets, and in our tests on 54 other crystals with direct gaps over 1.2 eV, it missed the refractive index measured below the gap by 3% on average."}, "notes": ["HSE06 can open a false gap in a magnetic chalcogenide, pnictide or intermetallic compound of V, Cr, Fe, Co or Ni that is really a metal, or make a real gap far too wide: in one of our tests three times the measured one.", "The onsets share the error of HSE06's gap. In our tests on 44 magnetic insulators of 3d metals, HSE06 missed the measured gap, mostly an edge of absorption, by 0.7 eV on average, and was usually too wide.", "The remaining notes are on the crystal's structure and ground state.", "r²SCAN can choose the wrong magnetic order, or give one to a crystal that really has none."], "caution": "Some of these results are doubtful; see the notes after them.", "values": {"refractive_index_at_long_wavelengths": 2.08, "electronic_permittivity": 4.44, "refractive_index_at_589_nm": 2.28, "refractive_index_at_589_nm_by_polarisation": {"across c": 1.91, "along c": 3.01}, "birefringence_at_long_wavelengths": 0.712, "birefringence_at_589_nm": 1.104, "abbe_number": 5.3, "onset_of_direct_absorption_at_1_per_μm_eV": 3.03, "onset_above_band_gap_eV": 0.04, "onset_of_direct_absorption_at_10_per_μm_eV": 3.1, "direct_absorption_at_589_nm_per_μm": 0, "efficiency_of_an_ideal_solar_cell_0.5_μm_thick_by_direct_absorption_percent": 4.2}, "structure": {"cell": {"a": 6.197, "c": 4.658}, "sites": [["Cs", "2c", "1/3", "2/3", 0.25], ["Ni", "2a", 0, 0, 0], ["H", "6h", 0.8869, 0.7738, 0.25]], "relaxed_in": "r²SCAN", "starting_structure": "a calculated one, made by putting other elements into a structure from the Materials Project or the Crystallography Open Database and relaxing it with the learned potential PET-OMat"}, "ground_state": {"method": "r²SCAN", "program": "dft", "energy_above_hull_meV_per_atom": 0, "magnetic_order": "antiferromagnetic"}, "notes_on_the_results": {"notes": ["Every transition is moved up by 1.68 eV, which makes the least direct gap 3.02 eV, as in HSE06. The band gap in HSE06 is 2.99 eV, and without phonons nothing is absorbed between the two.", "The transition across r²SCAN's least direct gap, at L, is weak: its Kane energy 2|p|²/m is 0.12 eV, as a mean over polarisations (0.19 across c and 0.00 along c). The first transition at that point whose mean Kane energy is 1 eV or more lies 0.10 eV higher. But absorption is strong just above that gap, so the transition across the least direct gap doesn't describe the edge.", "The polarisations' onsets lie close together: their spread, from where one reaches 1 per μm to where all do, is 0.03 eV.", "Up to 10 eV, the mean ε₂, smoothed by 0.1 eV, has 5 peaks, of which the lowest in energy and the most prominent are 15 at 3.2 eV, 2.9 at 5.8 eV, 3.1 at 7.3 eV and 2.9 at 9.5 eV.", "The mean indices, the absorption, its onsets and the efficiency are from n and k averaged over the three principal polarisations, whose permittivities are the eigenvalues of the complex tensor. The electronic permittivity is the mean of those eigenvalues in the static limit, and so needn't be the mean index squared.", "Sunlight (AM1.5G) offers 1.9 mA/cm² above the band gap of 2.99 eV, of which a film 500 nm thick on a mirror, with no reflection at its front, absorbs 1.7. With only the radiative loss of a perfect absorber with that gap, a film's efficiency would be 4.2%. That is as uncertain as the absorption near the edge.", "The shift exceeds the gap that it corrects, so the strength of the absorption near the edge is uncertain. Where that absorption is strong, the index is uncertain too, even at long wavelengths. In a magnet one shift for all transitions is crude, and those within an ion's own shell, which colour many such crystals, are missing.", "The remaining notes are on the crystal's structure and ground state.", "Without a U, the gap in r²SCAN of a compound with moments on an open d shell can be several times too narrow."]}, "run_times": {"this_property": ["HSE06 single point with band energies (10 atoms, 80 k-points, bands at 4 k-points, spin-polarised): 41 s on 16 vCPUs (Intel Xeon).", "r²SCAN single point with independent-particle optics (10 atoms, 288 k-points, 73 bands, k·p interpolation between the k-points, spin-polarised): 84 s on 4 vCPUs (Intel Xeon).", "r²SCAN single point with independent-particle optics (10 atoms, 288 k-points, 1 k-point for the optics, 24 empty bands, spin-polarised): 61 s on 4 vCPUs (Intel Xeon).", "Together these used 21 vCPU-minutes."]}}